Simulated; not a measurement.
{"formula": "Ti2FePdSb2", "space_group": "I-42d", "property": "effective masses", "method": {"name": "r²SCAN without spin–orbit coupling or phonons, as the bare bands' conductivity masses, averaged over each edge's carriers at 300 K", "program": "The DFT code and BoltzTraP2 26.3.1", "known_error": "We have no test on magnets, whose masses depend strongly on the functional."}, "notes": ["A carrier's mass is the harmonic mean over directions.", "The distance to the next band is the least at one k-point, among the states within 0.1 eV of the edge.", "A density-of-states mass is that of one band with both spins which would hold as many carriers.", "Spin–orbit coupling on its heavy atoms can change the masses markedly.", "Spin–orbit coupling splits a degenerate valence top, and can make the holes' density-of-states mass lighter.", "The moments are held in their order, which a real crystal may have lost at 300 K. Another order, even of nearly the same energy, can halve or double a heavy mass.", "Coordinates of k are in the reciprocal axes of the conventional cell.", "The remaining notes are on the crystal's structure and ground state.", "r²SCAN's large moments can open a gap in a chalcogenide or pnictide of Fe, Co or Ni that is really a metal, as FeSe is, though a real gap may also be over twice as wide.", "r²SCAN can choose the wrong magnetic order, or give one to a crystal that really has none."], "caution": "Some of these results are doubtful; see the notes after them.", "structure": {"cell": {"a": 6.061, "c": 11.979}, "sites": [["Ti", "8d", 0.2342, 0.25, 0.125], ["Fe", "4a", 0, 0, 0], ["Pd", "4b", 0, 0, 0.5], ["Sb", "8d", 0.7635, 0.25, 0.125]], "relaxed_in": "r²SCAN", "starting_structure": "a calculated one from the Open Quantum Materials Database"}, "values": {"electron_mass_mₑ": 1.8, "electron_masses_by_direction_mₑ": {"in the ab plane": 1.8, "along c": 2.0}, "electron_density_of_states_mass_mₑ": 2.8, "effective_density_of_conduction_states_at_300_K_per_cm3": 1.2e+20, "conduction_bottom_at": "near k = (0, 0, 0.56)", "distance_to_the_next_conduction_band_of_its_spin_eV": 0.0, "distance_to_the_conduction_bottom_of_the_other_spin_eV": 0.01, "hole_mass_mₑ": 1.2, "hole_masses_by_direction_mₑ": {"in the ab plane": 0.8, "along c": 36}, "hole_density_of_states_mass_mₑ": 2.9, "effective_density_of_valence_states_at_300_K_per_cm3": 1.2e+20, "valence_top_at": "zone-boundary point k = (0.5, 0.5, 0)", "distance_to_the_next_valence_band_of_its_spin_eV": 0.0, "distance_to_the_valence_top_of_the_other_spin_eV": 0.15}, "ground_state": {"method": "r²SCAN", "program": "dft", "energy_above_hull_meV_per_atom": 0, "magnetic_order": "ferrimagnetic"}, "notes_on_the_results": {"notes": ["Two bands of one spin meet at the valence top.", "HSE06 leaves no gap, so the real crystal may be a semimetal without these band edges."]}, "run_times": {"this_property": ["r²SCAN single point with band energies, 6 runs (12 atoms, 6×6×6 k-mesh, spin-polarised): from 23 s (bands at 23 k-points) to 84 s (bands at 320 k-points) on 16 vCPUs (AMD EPYC), summing to 5.0 min.", "r²SCAN single point with band energies (12 atoms, 6×6×6 k-mesh, bands at 2 k-points, spin-polarised): 50 s on 4 vCPUs (AMD EPYC).", "BoltzTraP2, band interpolation and Boltzmann transport (12 atoms, 18 bands, 454 irreducible k-points): 29 s on 4 vCPUs (Intel Xeon).", "Together these used 86 vCPU-minutes."]}}